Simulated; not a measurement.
{"step": "MoOBr4* → MoBr4* + O*", "face": "β-Mo₂N(001)", "about": "Part of a network of reactions for the thermal atomic layer deposition of Mo2N on itself. The slab was cut from the crystal at rev-vdW-DF2's lattice (a = 4.244, c = 7.987 Å), and is 10.3 Å thick, with its lowest 67% of atoms held and Mo and N outermost. In rev-vdW-DF2 it had the lowest surface energy of 12 endings with the film's own formula, of 8 low-index faces that aren't polar, each in its smallest cell. In rev-vdW-DF2's tests of this slab with Cl, CO and an adatom, a finer k-mesh than the energies' moved an energy of adsorption by up to 0.03 eV (1.3%), a wider cell (where the site was the same) by 0.01 eV (0.4%), and more held layers by 0.01 eV (0.6%), where the percentages are of those energies' mean size. In rev-vdW-DF2 3.5% of the bulk crystal's phonon modes are imaginary, down to 125i cm⁻¹, so it may distort, though this slab didn't. By that functional's static energies this ending would take up more N wherever the film is stable, so a lone fragment here binds to a face that would probably be partly covered. Vibrations are taken on a rigid slab, so by the reduced mass the stretch of a bond to one of its N, other than H's, can be a quarter or more too low. The film is taken to be this form of the crystal, though it may grow in another, or be amorphous.", "method": "Plane-wave PAW DFT in our DFT code. rev-vdW-DF2 made the structures and vibrations, from starts that learned potentials proposed, and r²SCAN+rVV10, optB88-vdW and RPBE are single points on those structures. optB88-vdW is close kin to rev-vdW-DF2, so their agreement shows little, and RPBE has no dispersion, so it binds large fragments too weakly. A star marks what is adsorbed. Each fragment is alone in its cell on a clean face, where a film that grows is crowded and rough. Energies are electronic, with no zero-point energy unless they say so. The slab is Mo72N36, with its lowest 72 atoms held, in a cell of 1.08 nm² by 27.5 Å, with a dipole correction. Its k-mesh is 2×2 shifted for structures and 3×3 shifted for energies, which are extrapolated from a Gaussian smearing of 0.2 eV. Each energy had a search for lower electronic states. rev-vdW-DF2's also tested for a magnet, and the other methods have spin only where it found one. Wavenumbers are with the slab held still, so by the reduced mass the stretch of a bond to one of its atoms is too low, by up to about half where that atom is much the lighter. Reactants and products are each at their lowest found, and apart, from runs that aren't among those timed here. For a metal complex that any cycle doses, a whole silane, H2, O2, O3 and N2O, that is only among the forms in which it lands from the gas. Free molecules and solids were relaxed in rev-vdW-DF2 too, in cells and meshes of their own, and each method has one cutoff for them and the slab. Atoms count as bonded within 1.22 times the sum of their covalent radii plus 0.1 Å, and hollows of different stacking aren't told apart.", "search": "The learned potential PET-MAD began 36 scans and 80 guesses with the bonds half made, and refined the lowest, which it also tried at 24 other places. Another learned potential climbed from 32 copies of the lowest tops. DFT tried 2 of the lowest paths, and a lower one may exist. Moves between sites and conformers are taken to be faster than the step. One calculator jumped between all these structures, which is the likely cause of any warning on its trajectory's energy.", "known_errors": ["Against 15 barriers of small molecules on Ru, Rh, Ir and NiAl, derived from measurements (three are those of functionals that match molecular beams, one of them RPBE), the mean absolute error was 0.41 eV (46% of the mean size) in rev-vdW-DF2, 0.50 (55%) in r²SCAN+rVV10, 0.35 (39%) in optB88-vdW and 0.16 (18%) in RPBE. On average rev-vdW-DF2 put the 7 from the gas 0.56 eV (77%) too low, the 5 splittings on the surface 0.29 eV (31%) too low and the 3 recombinations 0.28 eV (22%) too high. In rev-vdW-DF2, 29 differences between them of over 0.2 eV (0.87 on average) were 58% off, and 86% had the right sign. So rev-vdW-DF2 missed our pass mark (0.2 eV and 25%, with differences under 50% off and 85% right in sign). RPBE met it. Trends between faces are barely tested. No measured case had a halogen, a precursor or a large ligand, or was on Mo or a silicide.", "In all 26 whole reactions that were checked against tabulated enthalpies (of metal halides, carbonyls and RuO₄), all four methods put the way from the gaseous precursor to the film too far uphill, by a mean 1.6 to 1.9 eV a molecule (47% to 57% of the mean size). Their spread doesn't show this error, and how it's shared among the steps is unknown.", "A random 162 steps were searched again on PET-MAD alone, about three times as hard and from another seed. In rev-vdW-DF2 its top was over 0.1 eV lower (about 14% of a typical barrier) in 24, and that much higher in 11. Only 10 of the lower ones were converged saddles that lead to the products, and those were at most 0.5 eV lower.", "As a test of the program alone, VASP made r²SCAN+rVV10 single points on the same structures for 1099 steps of smaller fragments without spin. Its barriers differed from our DFT code's by a mean 0.004 eV (0.6% of their mean size), and by at most 0.03."], "outcome": "On the lowest proposed path DFT couldn't converge this step's saddle, so the barrier is only an estimate, which may be too high or too low. The top is no stationary point: DFT relaxed it with its reacting coordinates held where PET-MAD's path was highest, and with springs on any other bond within the adsorbate that was about to part. ", "reaction_energy_eV": {"rev-vdW-DF2": -0.3, "r²SCAN+rVV10": -0.69, "optB88-vdW": -0.48, "RPBE": -0.12, "range": "0.57 eV, 143% of their mean size (0.39 eV without RPBE)", "signs": "agree"}, "in_rev-vdW-DF2": {"apart": {"MoOBr4*": "Mo to 4 Mo; Br to 1 Mo (×3); O to 1 Mo", "MoBr4*": "Mo to 1 Mo; Br to 1 Mo (×4)", "O*": "O to 3 Mo"}, "at_the_top": {"bonds_to_the_slab_Å": {"Mo1–Mo(s)": [2.28], "Br2–Mo(s)": [2.69], "Br3–Mo(s)": [2.64], "Br4–Mo(s)": [2.65], "O6–Mo(s)": [2.08, 2.19, 2.38]}, "own_bonds_Å": {"Mo1–Br2": 2.69, "Mo1–Br3": 2.63, "Mo1–Br4": 2.73, "Mo1–Br5": 2.48, "Mo1–O6": 2.29}, "bader_charge_e": -1.83, "bader_charges_e": {"Mo1": 1.14, "Br2": -0.48, "Br3": -0.49, "Br4": -0.48, "Br5": -0.45, "O6": -1.06}, "work_function_eV": {"clean": 4.15, "with_it": 4.86}, "d_band_centre_of_the_bonded_atoms_when_clean_eV": -0.33, "largest_move_of_a_slab_atom_Å": 0.34, "wavenumbers_cm-1": "12i 26 49 54 79 93 102 115 130 137 143 155 167 223 253 269 310 428", "structure_Å": "Mo1 0.00 0.00 2.06; Br2 -2.66 0.16 2.39; Br3 -0.18 2.60 2.40; Br4 2.65 0.65 2.17; Br5 0.83 -2.00 3.27; O6 -1.00 -1.69 0.89; Mo(s) 0.18 -0.35 -0.19; Mo(s) -2.79 -0.56 -0.19; Mo(s) 0.20 2.67 -0.22; Mo(s) 3.14 -0.32 -0.25; Mo(s) 0.00 -3.28 -0.24"}}, "notes": ["Past the top further bonds part, to give MoBr3* + Br* + O*, so the path doesn't end at the equation's products, and any backward rate follows only from detailed balance.", "No barrier was sought between the gas and its adsorbed state."], "doubts": ["Some of these results are doubtful; see the notes after them."], "notes_on_the_results": {"doubts": ["MoBr4* has a moment in r²SCAN+rVV10 that differs from rev-vdW-DF2's by over 2 μB, so that energy may include the slab's own magnetism."]}, "run_times": ["a search for a fragment's poses with the learned potential PET-MAD (114 atoms): 1,382 s on 16 vCPUs (AMD EPYC).", "a search for a step's saddles with the learned potential PET-MAD (114 atoms): 4,467 s on 16 vCPUs (AMD EPYC).", "rev-vdW-DF2 search for a saddle and its ends in our DFT code, with the learned potential PET-MAD choosing the steps, 2 runs (114 atoms): 204 to 15,655 s each on 16 vCPUs (AMD EPYC, Intel Xeon).", "rev-vdW-DF2 relaxation of a slab in our DFT code (108 atoms): 56 s on 16 vCPUs (AMD EPYC).", "rev-vdW-DF2 single point on a slab in our DFT code, with a search for lower electronic states, 3 runs (108 to 114 atoms): 31 to 1,487 s each on 16 vCPUs (AMD EPYC, Intel Xeon).", "r²SCAN+rVV10 single point on a slab in our DFT code, with a search for lower electronic states, 2 runs (108 to 114 atoms): 227 to 355 s each on 16 vCPUs (AMD EPYC).", "optB88-vdW single point on a slab in our DFT code, with a search for lower electronic states, 2 runs (108 to 114 atoms): 92 to 95 s each on 16 vCPUs (AMD EPYC, Intel Xeon).", "RPBE single point on a slab in our DFT code, with a search for lower electronic states, 2 runs (108 to 114 atoms): 83 to 122 s each on 16 vCPUs (Intel Xeon).", "searches for saddles and their ends with a learned potential, and not DFT (114 atoms): 15 s on one shared H100.", "rev-vdW-DF2 force constants of an adsorbate by finite differences in our DFT code (114 atoms): 624 s on 16 vCPUs (AMD EPYC)."]}